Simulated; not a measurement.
{"formula": "Gd2GeWO8", "space_group": "I-4", "property": "Mössbauer parameters", "of": {"nucleus": "155Gd"}, "method": {"name": "r²SCAN", "program": "dft", "known_error": "In our tests its isomer shifts missed 17 measured ones by 0.02 mm/s on average, of a range of 0.7."}, "notes": ["The parameters are for atoms at rest. Velocities are for the γ ray of 86.5 keV. The coupling is eQVzz, for the ground level's tabulated quadrupole moment Q of +1270 mb (Stone, IAEA, INDC(NDS)-0833, 2021). A site's number counts its element's sites in the structure's order.", "The isomer shift is against a source in SmPd₃, from the density at the nucleus by a straight line that is fitted to the measured shifts of 17 sites. Thirteen of those sites are in closely related silicides, and none is in an oxide. In our tests on three metals, Vzz was 0.4 to 1.6 times the measured one.", "Spin–orbit coupling is left out, which can move the gradients at and beside Gd and W. In our tests it moved some heavy elements' by next to nothing, and Bi's in Bi₂Se₃ by over half.", "The gradients are those of the magnetic state, whose order, uneven filling of the orbitals or slight distortion can give a site a gradient or an asymmetry that the structure's symmetry forbids.", "The remaining notes are on the crystal's structure and ground state.", "In a wide-gap oxide of Ti, V, Nb, Ta, Mo or W, the gap in r²SCAN is typically 0 to 15% below the measured edge of absorption, by our tests.", "r²SCAN can choose the wrong magnetic order, or give one to a crystal that really has none."], "values": {"sites": {"Gd1": {"isomer_shift_mm_per_s": 0.55, "quadrupole_coupling_mm_per_s": -0.72, "Vzz_1e21_V_per_m2": -1.64, "asymmetry": 0, "Vzz_axis": "along c"}, "Gd2": {"isomer_shift_mm_per_s": 0.57, "quadrupole_coupling_mm_per_s": -3.53, "Vzz_1e21_V_per_m2": -8.02, "asymmetry": 0, "Vzz_axis": "along c"}}, "mean_isomer_shift_mm_per_s": 0.56}, "structure": {"cell": {"a": 5.15, "c": 11.174}, "sites": [["Gd", "2a", 0, 0, 0], ["Gd", "2c", 0, 0.5, 0.25], ["Ge", "2b", 0, 0, 0.5], ["W", "2d", 0, 0.5, 0.75], ["O", "8g", 0.1538, 0.2436, 0.8321], ["O", "8g", 0.1658, 0.762, 0.4133]], "relaxed_in": "r²SCAN", "starting_structure": "a calculated one, made by putting other elements into a structure from the Materials Project or the Crystallography Open Database and relaxing it with the learned potential PET-OMat"}, "ground_state": {"method": "r²SCAN", "program": "dft", "energy_above_hull_meV_per_atom": 0, "magnetic_order": "ferrimagnetic"}, "notes_on_the_results": {"notes": ["No hyperfine field is given, since in our tests at Eu and Gd its contact part was 3 to 8 times the whole measured field.", "The remaining notes are on the crystal's structure and ground state.", "Its opposed Gd moments are equal, as in an antiferromagnet, and it counts as ferrimagnetic only because no symmetry relates their sites."]}, "run_times": {"this_property": ["r²SCAN single point with electric field gradients (12 atoms, 256 k-points, spin-polarised): 1.9 min on 4 vCPUs (Intel Xeon)."]}}